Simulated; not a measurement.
{"formula": "AsO2", "space_group": "Pnma", "property": "Seebeck coefficient against doping and temperature", "of": {"carriers": "electrons"}, "method": {"name": "Boltzmann equation at a constant relaxation time, on r²SCAN's bands with spin–orbit coupling and without rVV10", "program": "Our DFT code and BoltzTraP2 26.3.1", "known_error": "In our only tests with gaps over 1 eV in r²SCAN, on three oxides and TiCoSb, whose gaps reach 2.2 eV, it fell short of all 14 measured coefficients, typically by a third. Our checks add no k-points between the lines that a note describes, so a value can occasionally be off by several times what they show, above all where many bands cross near an edge, as in a supercell."}, "notes": ["Each mass is that of one parabolic band with as many electrons and the same conductivity or Seebeck coefficient.", "The values without an axis are for grains of all orientations side by side.", "While one sign of carrier conducts, the coefficient depends on how the relaxation time changes with energy, and not on its length. The second set of values has scattering in proportion to the density of states, which in doped crystals missed measurements by more, nearly always falling short, and sometimes had the wrong sign.", "The highest power factor is sought among the dopings of 10¹⁷ to 10²¹ per cm³ that give the coefficient the carriers' own sign, and leave the Fermi level within 0.5 eV of the gap.", "Doping only moves the Fermi level in the static crystal's bands, which is crude at 10²¹ per cm³. Phonon drag and polarons are left out, and whether the crystal can be so doped or so heated isn't calculated.", "The remaining notes are on the crystal's structure and ground state.", "The gap in r²SCAN+rVV10 is typically 20 to 30% too narrow, by our tests."], "caution": "The crystal's structure or ground state is in some doubt; see the notes after the results.", "values": {"net_doping_per_cm3": [1e+18, 1e+19, 1e+20, 1e+21], "seebeck_coefficient_microvolt_per_K": {"300 K": [-586, -389, -200, -53], "600 K": [-671, -473, -278, -103], "900 K": [-720, -521, -324, -141]}, "seebeck_coefficient_with_scattering_by_density_of_states_microvolt_per_K": {"300 K": [-533, -336, -152, -34], "600 K": [-625, -427, -234, -69], "900 K": [-675, -476, -280, -101]}, "seebeck_coefficient_by_axis_microvolt_per_K": {"a": {"300 K": [-561, -364, -173, -48], "600 K": [-653, -456, -262, -120], "900 K": [-730, -532, -338, -180]}, "b": {"300 K": [-586, -388, -199, -50], "600 K": [-668, -470, -274, -96], "900 K": [-713, -515, -318, -132]}, "c": {"300 K": [-600, -402, -213, -59], "600 K": [-683, -485, -289, -108], "900 K": [-726, -527, -330, -140]}}, "conductivity_over_relaxation_time_1e18_per_ohm_m_s": {"300 K": [0.027, 0.27, 2.7, 21], "600 K": [0.024, 0.24, 2.3, 20], "900 K": [0.021, 0.21, 2.1, 18]}, "conductivity_over_relaxation_time_by_axis_1e18_per_ohm_m_s": {"a": {"300 K": [0.012, 0.12, 1.1, 5.7], "600 K": [0.0084, 0.083, 0.79, 5.9], "900 K": [0.0072, 0.072, 0.71, 6.4]}, "b": {"300 K": [0.046, 0.46, 4.4, 35], "600 K": [0.039, 0.39, 3.8, 32], "900 K": [0.034, 0.34, 3.3, 29]}, "c": {"300 K": [0.025, 0.25, 2.5, 23], "600 K": [0.024, 0.24, 2.4, 22], "900 K": [0.022, 0.22, 2.2, 20]}}, "fermi_level_above_the_conduction_band_bottom_eV": {"300 K": [-0.11, -0.05, 0.02, 0.16], "600 K": [-0.28, -0.16, -0.04, 0.14], "900 K": [-0.47, -0.29, -0.11, 0.12]}, "conductivity_mass_in_electron_masses": {"300 K": [1.0, 1.0, 1.1, 1.3], "600 K": [1.2, 1.2, 1.2, 1.4], "900 K": [1.3, 1.3, 1.4, 1.5]}, "seebeck_mass_in_electron_masses": {"300 K": [2.1, 2.1, 2.1, 1.8], "600 K": [2.0, 2.0, 2.0, 1.9], "900 K": [1.9, 1.9, 1.9, 1.9]}, "highest_power_factor_over_relaxation_time_1e10_W_per_m_K2_s": {"300 K": 12, "600 K": 24, "900 K": 37}, "doping_at_that_power_factor_per_cm3": {"300 K": 2e+20, "600 K": 4e+20, "900 K": 7e+20}, "seebeck_coefficient_at_that_power_factor_microvolt_per_K": {"300 K": -147, "600 K": -164, "900 K": -166}, "gap_of_these_bands_eV": 4.51}, "structure": {"cell": {"a": 8.458, "b": 5.242, "c": 7.251}, "sites": [["As", "4c", 0.0722, 0.25, 0.1731], ["As", "4c", 0.2665, 0.25, 0.8044], ["O", "4c", 0.2495, 0.25, 0.0555], ["O", "4c", 0.4069, 0.25, 0.4434], ["O", "8d", 0.0846, 0.5045, 0.321]], "relaxed_in": "r²SCAN+rVV10", "starting_structure": "a measured one from the Crystallography Open Database"}, "ground_state": {"method": "r²SCAN+rVV10", "program": "our DFT code", "energy_above_hull_meV_per_atom": 0, "magnetic_order": "none"}, "notes_on_the_results": {"notes": ["The bands have a gap of 4.51 eV, against a gap of 4.51 eV without spin–orbit coupling.", "Within 0.3 eV of their bottom, the conduction bands have minima at the zone-boundary point k = (0.5, 0, 0) (one valley, shared by 2 bands). Here k is in the reciprocal axes of the conventional cell. Valleys with a barrier of under 15 meV between them count as one. Where two bands cross, the interpolation can make the crossing look like a valley.", "The sums count the calculated bands' states within 1.2 eV of the band edges, with BoltzTraP2's limit on the Fermi function's argument (fd._FD_XMAX) set to 60. For the second set, our script finds the mean squared velocity at each energy in bins of 0.005 meV, on up to eight randomly shifted k-meshes.", "BoltzTraP2 interpolated the bands from 461 k-points that symmetry leaves distinct, and misses further points near the edges by about 1 meV. The crystal's lattice planes lie up to 8.5 Å apart, so each k-point near a band edge was put on a line of 12 across the zone, at right angles to those planes. As a check, the sums were repeated with lines of half as many, and with a Fourier series that is smoother from one line to the next, each time with other random shifts. That changes the given tables of Seebeck coefficients and conductivities by 3% or less, with a coefficient's size taken as at least 86 μV/K and at most 500.", "The remaining notes are on the crystal's structure and ground state.", "Only estimates put some other structures of this formula higher, so one may still be lower. They rest partly on a stored DFT result in ABINIT's r²SCAN, shifted by a fit to the scale of our DFT code's r²SCAN+rVV10, and partly on structures that a learned potential relaxed, and DFT didn't."]}, "run_times": {"this_property": ["Our DFT code, r²SCAN single point, 2 runs (24 atoms): 12 s (36 k-points) and 29 s (120 k-points) on 4 vCPUs (AMD EPYC).", "Our DFT code, r²SCAN single point with band energies, 3 runs (24 atoms, 36 k-points): from 8 s (bands at 27 k-points) to 12 s (bands at 66 k-points) on 16 vCPUs (AMD EPYC), summing to 31 s.", "Our DFT code, r²SCAN+SOC single point with band energies, 3 runs (24 atoms, 36 k-points): from 29 s (bands at 30 k-points) to 81 s (bands at 136 k-points) on 16 vCPUs (AMD EPYC), summing to 2.3 min.", "Our DFT code, r²SCAN+SOC single point with band energies, 2 runs (24 atoms, 36 k-points, bands at 144 k-points): 3.6 to 4.1 min each on 16 vCPUs (Intel Xeon).", "BoltzTraP2, band interpolation and Boltzmann transport, 3 runs (24 atoms, 18 bands): from 28 s (461 irreducible k-points) to 29 s (288 irreducible k-points) on 4 vCPUs (AMD EPYC), summing to 85 s.", "BoltzTraP2, band interpolation and search for valleys (24 atoms, 18 bands, 179 irreducible k-points): 2 s on 4 vCPUs (Intel Xeon).", "Together these used 3.0 vCPU-hours."]}}